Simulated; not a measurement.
{"formula": "BaMnO3", "space_group": "P6_3/mmc", "property": "relaxed structure and ground state", "method": {"name": "PBEsol", "program": "dft", "in_general": "The crystal is relaxed with density functional theory in a plane-wave PAW code, using PBEsol, a GGA functional, with spin. DFT starts from a learned potential's guess (PET-MAD or PET-OMat) where that lies near the starting structure, and from the starting structure too where the guess goes far. A few collinear magnetic orders are tried wherever a moment survives, and the relaxation keeps the starting symmetry unless such an order lowers it. All this is at 0 K, for perfectly ordered crystals, without zero-point energy, spin–orbit coupling, a Hubbard U or long-range dispersion forces."}, "structure": {"cell": {"a": 5.645, "c": 4.737}, "sites": [["Ba", "2c", "1/3", "2/3", 0.25], ["Mn", "2a", 0, 0, 0], ["O", "6h", 0.8497, 0.6994, 0.25]], "relaxed_in": "PBEsol", "starting_structure": "a calculated one from the Materials Project", "before_relaxation": {"space_group": "P6_3mc", "cell": {"a": 5.721, "c": 4.882}, "sites": [["Ba", "2b", "1/3", "2/3", 0], ["Mn", "2a", 0, 0, 0.2344], ["O", "6c", 0.1477, 0.8523, 0.4842]]}}, "values": {"volume_Å3_per_atom": 13.07, "density_g_per_cm3": 6.1, "formation_energy_eV_per_atom": -2.388, "band_gap_eV": 1.67, "least_direct_gap_eV": 1.86, "magnetic_order": "antiferromagnetic", "net_spin_moment_μB_per_formula_unit": 0.0, "largest_atomic_spin_moment_μB": 2.1}, "measured": ["Measured at an unlisted temperature: a = 5.699 Å and c = 4.815 Å (Cussen and Battle, Chemistry of Materials 12, 831, 2000; COD 4002228). The relaxed volume is 3.5% smaller. In the measured cell, the relaxed fractional coordinates put every atom within 0.01 Å of its measured place."], "notes_on_the_results": {"notes": ["Relaxed BaMnO₃: space group P6_3/mmc, 10 atoms in the primitive cell, 13.07 Å³ per atom, 6.10 g/cm³", "The crystal began in space group P6_3mc with 10 atoms in the primitive cell, and ended within 0.03 Å of this higher symmetry.", "Neighbours: Ba has 12 O (6 at 2.83 and 6 at 2.97 Å) [BaO₁₂ anticuboctahedron]. Mn has 6 O at 1.89 Å and 2 Mn at 2.37 Å [MnO₆ octahedron, angles 85 to 95°]. O has 2 Mn at 1.89 Å (78° apart) and 4 Ba (2 at 2.83 and 2 at 2.97 Å). The shortest Ba–Mn distance is 3.47 Å.", "DFT ends in this structure both from the starting structure and from a learned potential's guess.", "Formation energy: −2.388 eV per atom, from bcc Ba (space group Im-3m), α-Mn (space group I-43m, taken as ferrimagnetic, unlike the real metal) and O₂ molecules.", "Magnetism: antiferromagnetic, with no net moment. Spins are opposed in all of the Mn–Mn pairs at 2.37 Å. The spins form alternating (102) layers, 2.1 Å apart. The moments within atomic spheres, whose radii are about 0.4 of each atom's shortest bond and so grow with it, are Mn ±2.10 μB.", "This is the lowest state found from 18 collinear starts. On one structure close to the final one, rougher runs with fewer k-points give the states these energies in meV per Mn, by the share of Mn–Mn pairs that are opposed: this order (all at 2.37 Å and 2/3 at 5.64 Å), −294; all at 2.37 Å and none at 5.64 Å, −291; half at 2.37 Å and 2/3 at 5.64 Å, −159; half at 2.37 Å and none at 5.64 Å, −156; parallel, 0. With each relaxed and with the full k-points, this state lies 294 meV per Mn below parallel spins. The list leaves out further states, from −4.6 up. In the list, the state at 0 is a metal.", "Band gap (PBEsol): 1.67 eV, indirect. The least direct gap is 1.86 eV. That is in the zone of the magnetic cell, which is twice as large as the crystal's primitive cell and folds its bands."]}, "run_times": {"this_calculation": ["The learned potential PET-OMat, first guess at the structure, which DFT may not use (10 atoms): 10 s on 4 vCPUs (Intel Xeon).", "PBEsol single point, 21 runs: from 5 s (10 atoms, 150 k-points, light settings) to 31 s (20 atoms, 108 k-points, spin-polarised, light settings) on 4 vCPUs, summing to 5.2 min.", "PBEsol single point, 3 runs (20 atoms, 108 k-points, spin-polarised, light settings): 10 to 26 s each on 16 vCPUs (AMD EPYC), summing to 59 s.", "PBEsol relaxation, 2 runs (10 atoms, 150 k-points, spin-polarised): 19 s (5 steps) and 25 s (7 steps) on 4 vCPUs (Intel Xeon).", "PBEsol relaxation, 10 runs (spin-polarised): from 6 s (10 atoms, 392 k-points, 2 steps) to 21 s (20 atoms, 160 k-points, 2 steps) on 16 vCPUs, summing to 1.9 min.", "PBEsol single point with band energies, 2 runs (20 atoms, 144 k-points, spin-polarised): 15 s (bands at 28 k-points) and 31 s (bands at 72 k-points) on 16 vCPUs.", "Together these used 83 vCPU-minutes."]}}